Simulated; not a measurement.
{"formula": "CuMn2CrO6", "space_group": "P1", "property": "band gap", "method": {"name": "HSE06, without phonons or spin–orbit coupling", "program": "dft", "known_error": "In our tests on 44 magnetic insulators of 3d metals, HSE06 missed the measured gap, mostly an edge of absorption, by 0.7 eV on average, and was usually too wide."}, "notes": ["The least direct gap is taken within one spin.", "HSE06 can hold up moments and open a false gap in a compound that is really a metal, as many with one d electron or a mixed valence are.", "Coordinates of k are in the reciprocal axes of the conventional cell.", "The remaining notes are on the crystal's structure and ground state.", "r²SCAN binds monovalent Cu in oxides too weakly against divalent Cu and the metal, by about 0.1 eV for each Cu atom in our test against measurement. So it makes Cu₂O unstable against CuO and Cu, though the real one is stable.", "r²SCAN+U can choose the wrong magnetic order, or give one to a crystal that really has none.", "With a U, an order of the d orbitals can distort a crystal far more than it really does."], "caution": "The crystal's structure or ground state is in some doubt; see the notes after the results.", "values": {"band_gap_eV": 1.21, "gap_type": "indirect", "valence_top_at": "zone-boundary point k = (0, 0, 0.5)", "conduction_bottom_at": "zone-boundary point k = (0, 0.5, 0)", "least_direct_gap_eV": 1.42, "least_direct_gap_at": "zone-boundary point k = (0, 0.5, 0)", "sizes_of_the_largest_moments_within_atomic_spheres_μB": {"Mn": 3.33, "Cr": 2.38, "Cu": 0.73}}, "structure": {"cell": {"a": 4.878, "b": 4.991, "c": 5.24, "alpha": 63.92, "beta": 89.06, "gamma": 62.34}, "sites": [["Cu", "1a", 0, 0, 0], ["Mn", "1a", 0.2854, 0.4409, 0.8717], ["Mn", "1a", 0.7994, 0.4135, 0.3994], ["Cr", "1a", 0.4885, 0.0295, 0.4674], ["O", "1a", 0.0868, 0.2348, 0.1824], ["O", "1a", 0.1873, 0.2363, 0.674], ["O", "1a", 0.4352, 0.4881, 0.1914], ["O", "1a", 0.5585, 0.5647, 0.6537], ["O", "1a", 0.7089, 0.8753, 0.1985], ["O", "1a", 0.875, 0.9482, 0.6651]], "relaxed_in": "r²SCAN+U (U = 1.7 eV on Mn and 1 eV on Cr)", "starting_structure": "a calculated one from the Alexandria database"}, "ground_state": {"method": "r²SCAN+U", "program": "dft", "energy_above_hull_meV_per_atom": 38, "band_gap_eV": 0.0, "magnetic_order": "ferrimagnetic", "kind_of_order_is_decided_in_this_method": false}, "notes_on_the_results": {"notes": ["Both edges belong to the majority spin.", "The structure was relaxed as a metal's, since r²SCAN+U leaves it no gap.", "The remaining notes are on the crystal's structure and ground state.", "The crystal's relaxation began in space group R3 with 10 atoms in the primitive cell, and didn't keep that symmetry.", "The gap depends on the magnetic order: on the k-points of the final runs in r²SCAN+U, an order with opposed spins at +13.4 meV per Cu or Mn or Cr atom has a gap of about 0.5 eV, where the given order has none.", "The crystal comes out as a metal with its U, which suits insulators: a U favours moments, and an order of charges or orbitals that would open a gap can be missed."]}, "run_times": {"this_property": ["HSE06 single point with band energies, 2 runs (10 atoms, 180 k-points, spin-polarised): 58 s (bands at 7 k-points) and 65 s (bands at 9 k-points) on 16 vCPUs (AMD EPYC)."]}}